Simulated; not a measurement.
{"step": "IrH(PF3)4* → IrH(PF3)3* + PF3*", "covered_by": "NH*, 9 in the cell, or 5.6 a nm²", "face": "Ir(111)", "about": "Part of a network of reactions for the thermal atomic layer deposition of Ir on itself. The slab was cut from the crystal at rev-vdW-DF2's lattice (a = 3.859 Å), and is 11.1 Å thick, with its lowest 67% of atoms held. In rev-vdW-DF2's tests of this slab with Cl, CO and an adatom, a finer k-mesh than the energies' moved an energy of adsorption by up to 0.02 eV (1.0%), a wider cell (where the site was the same) by 0.05 eV (2.3%), and more held layers by 0.06 eV (2.9%), where the percentages are of those energies' mean size.", "method": "Plane-wave PAW DFT in our DFT code. rev-vdW-DF2 made the structures and vibrations, from starts that learned potentials proposed, and r²SCAN+rVV10, optB88-vdW and RPBE are single points on those structures. optB88-vdW is close kin to rev-vdW-DF2, so their agreement shows little. RPBE has no dispersion, so it binds large fragments too weakly, to the slab and to each other. A star marks what is adsorbed. Energies are electronic, with no zero-point energy unless they say so. PET-MAD ran with D3 dispersion. The slab is Ir150, with its lowest 100 atoms held, in a cell of 1.61 nm² by 30 Å, with a dipole correction. Its k-mesh is 2×2 shifted for structures and 3×3 shifted for energies, which are extrapolated from a Gaussian smearing of 0.2 eV. Each energy had a search for lower electronic states. rev-vdW-DF2's also tested for a magnet, and the other methods have spin only where it found one. In a bond or a structure the slab's atoms are marked (s) and the layer's (l), and z is from the slab's highest atom under the layer alone. Atoms count as bonded within 1.22 times the sum of their covalent radii plus 0.1 Å, and hollows of different stacking aren't told apart. Wavenumbers are with the slab held still, so by the reduced mass the stretch of a bond to one of its atoms is too low, by up to about half where that atom is much the lighter. The layer is held still too, so the stretch of a heavy atom's bond to one of its light atoms can be several times too low. The layer's copies are spectators, and whatever the equation names is added to them. Every structure has that same count, which stay whole on the slab but are arranged anew, and its energy is taken against the layer alone, as its own search arranged it, which needn't be the lowest way. What is added can squeeze the spectators into the rest of a small cell, which can cost more than on a wide face at this coverage. Only a metal atom that is added, bare or in a complex, may bond to spectators, and not if one of its ligands is their like. Any other bond to one counts as another species, and so as another step. Whether such a layer would form, or last at a process's temperature, isn't tested here. Each reactant and product is at its lowest found, in a cell of its own with the whole layer. But IrH(PF3)4* was sought by landing the free molecule, so a lower form may lie behind a barrier. A path may pass through such a form, and the values still count from the given one.", "the_layer_alone_in_rev-vdW-DF2": {"copies_by_their_bonds": {"N to 3 Ir": 9}}, "search": "The learned potential PET-MAD began 18 scans and 40 guesses with the bonds half made, tried tops in 112 further arrangements of the spectators, and refined the lowest. DFT tried 2 of its lowest paths, and a lower one may exist. Moves between sites, of the spectators too, are taken to be faster than the step.", "known_errors": ["Against 15 barriers of small molecules on Ru, Rh, Ir and NiAl, derived from measurements (three are those of functionals that match molecular beams, one of them RPBE), the mean absolute error was 0.41 eV (46% of the mean size) in rev-vdW-DF2, 0.50 (55%) in r²SCAN+rVV10, 0.35 (39%) in optB88-vdW and 0.16 (18%) in RPBE. On average rev-vdW-DF2 put the 7 from the gas 0.56 eV (77%) too low, the 5 splittings on the surface 0.29 eV (31%) too low and the 3 recombinations 0.28 eV (22%) too high. In rev-vdW-DF2, 29 differences between them of over 0.2 eV (0.87 on average) were 58% off, and 86% had the right sign. So rev-vdW-DF2 missed our pass mark (0.2 eV and 25%, with differences under 50% off and 85% right in sign). RPBE met it. Trends between faces are barely tested. No measured case had a halogen, a precursor or a large ligand, or was on Mo or a silicide.", "In all 26 whole reactions that were checked against tabulated enthalpies (of metal halides, carbonyls and RuO₄), all four methods put the way from the gaseous precursor to the film too far uphill, by a mean 1.6 to 1.9 eV a molecule (47% to 57% of the mean size). Their spread doesn't show this error, and how it's shared among the steps is unknown.", "That check is of clean faces. Among spectators only two values were checked, water's binding among O on Ru and CO's barrier to burning among O on Rh (with 0.44 of a layer, against the measured 0.5), and the mean absolute error was 0.18 eV (20% of the mean size) in rev-vdW-DF2, 0.33 (37%) in r²SCAN+rVV10, 0.18 (21%) in optB88-vdW and 0.27 (30%) in RPBE. These are too few for a pass.", "A lower arrangement may exist. A fragment that is no step's reactant has seldom had such a start.", "Of 161 random states and tops on covered faces, a search twice as long from another seed found one lower by over 0.1 eV for 29 (18%), by 1.12 eV at most, and only a higher one for 25. It found one for 1 of the 2 that had none.", "In 14 random cases with no spin in the narrower cells, VASP's r²SCAN+rVV10 gave the saddles' heights over their two ends within 0.008 eV of this program's on average (1.0% of their mean size), and 0.04 eV at worst."], "outcome": "On the lowest proposed path DFT couldn't converge this step's saddle, so the barrier is only an estimate, which may be too high or too low. The top is no stationary point: DFT relaxed it with its reacting coordinates held where PET-MAD's path was highest, and with springs on any other bond within the adsorbate that was about to part. ", "in_rev-vdW-DF2": {"apart": {"IrH(PF3)4*": "it lies clear of the slab"}, "at_the_top": {"bonds_to_the_slab_Å": {"P15–Ir(s)": [2.3], "H18–Ir(s)": [1.73]}, "own_bonds_Å": {"Ir1–P3": 2.31, "F2–P3": 1.58, "P3–F4": 1.58, "P3–F5": 1.62, "Ir1–P7": 2.2, "F6–P7": 1.58, "P7–F8": 1.6, "P7–F9": 1.6, "Ir1–P11": 2.21, "F10–P11": 1.6, "P11–F12": 1.6, "P11–F13": 1.58, "Ir1–P15": 2.53, "F14–P15": 1.62, "P3–F16": 1.77, "P15–F16": 2.13, "P15–F17": 1.61, "Ir1–H18": 1.81}, "bader_charge_e": -0.61, "bader_charges_e": {"Ir1": -0.12, "F2": -0.79, "P3": 2.74, "F4": -0.79, "F5": -0.79, "F6": -0.79, "P7": 2.38, "F8": -0.81, "F9": -0.81, "F10": -0.82, "P11": 2.35, "F12": -0.81, "F13": -0.79, "F14": -0.8, "P15": 1.72, "F16": -0.75, "F17": -0.81}, "work_function_eV": {"the_layer_alone": 3.59, "with_it": 5.09}, "wavenumbers_cm-1": "61i 4i 22 32 36 42 49 51 56 60 65 97 106 130 150 174 181 190 191 193 198 208 219 224 244 258 303 317 331 350 355 362 376 398 438 481 492 495 509 513 535 689 720 732 739 755 760 774 802 815 856 866 1076 1440", "to_the_nearest_spectators_Å": ["F17–H(l) 2.56", "F12–H(l) 2.57", "F8–H(l) 2.59"]}}, "notes": ["On the clean face's lowest proposed path DFT found no saddle, as it only falls towards the products, so there is no top to compare.", "In RPBE the reactant lies above the free molecule at this structure, so barriers and rates from that state mean little there."], "run_times": ["a search for a fragment's layers with the learned potential PET-MAD (200 atoms): 5,851 s on 16 vCPUs (AMD EPYC).", "anneals by molecular dynamics, and relaxations with a learned potential, and not DFT (168 atoms): 184 s on one shared H100.", "relaxations with a learned potential, and not DFT (168 atoms): 2 s on one shared H100.", "rev-vdW-DF2 relaxation of a slab in our DFT code, 5 runs (168 atoms): 226 to 374 s each on 16 vCPUs (AMD EPYC, Intel Xeon).", "a run of our DFT code that needed more memory, 3 runs (168 to 186 atoms): 270 to 377 s each on 16 vCPUs (AMD EPYC, Intel Xeon).", "rev-vdW-DF2 single point on a slab in our DFT code, with a search for lower electronic states, 3 runs (168 to 186 atoms): 961 to 1,170 s each on 32 vCPUs (AMD EPYC, Intel Xeon).", "a search for a fragment's poses with the learned potential PET-MAD (168 atoms): 2,019 s on 16 vCPUs (AMD EPYC).", "a search for a step's saddles with the learned potential PET-MAD, 2 runs (168 to 186 atoms): 2,673 to 6,585 s each on 16 vCPUs (AMD EPYC, Intel Xeon).", "a search for a fragment's poses among spectators with the learned potential PET-MAD (186 atoms): 1,426 s on 16 vCPUs (Intel Xeon).", "rev-vdW-DF2 search for a saddle and its ends in our DFT code, with the learned potential PET-MAD choosing the steps (186 atoms): 36,377 s on 16 vCPUs (Intel Xeon).", "r²SCAN+rVV10 single point on a slab in our DFT code, with a search for lower electronic states, 2 runs (168 to 186 atoms): 834 to 1,106 s each on 16 vCPUs (AMD EPYC, Intel Xeon).", "optB88-vdW single point on a slab in our DFT code, with a search for lower electronic states, 2 runs (168 to 186 atoms): 304 to 347 s each on 16 vCPUs (AMD EPYC, Intel Xeon).", "RPBE single point on a slab in our DFT code, with a search for lower electronic states, 2 runs (168 to 186 atoms): 168 to 305 s each on 16 vCPUs (AMD EPYC, Intel Xeon).", "rev-vdW-DF2 single point on a slab in our DFT code, with a search for lower electronic states (168 atoms): 190 s on 16 vCPUs (Intel Xeon).", "rev-vdW-DF2 force constants of an adsorbate by finite differences in our DFT code, 3 runs (186 atoms): 3,244 to 3,863 s each on 16 vCPUs (Intel Xeon)."]}